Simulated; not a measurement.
{"material": "amorphous Al₅₇Si₄₃ oxide", "nominal_atomic_percent": {"Al": 20.99, "O": 63.17, "Si": 15.84}, "how_its_cells_were_made": "The learned potential PET-MAD-S 1.6 cooled 6 melts of about 101 atoms (starting temperature 3700 to 4400 K) at 82 to 97 K/ps, with its pressure corrected to DFT's, to 45% of their starting temperature, and then to 300 K in a few ps. VASP, in r²SCAN+rVV10 without spin, then relaxed each glass's atoms and volume at 0 K. Springs kept the hot anions from pairing. So fast a quench leaves more disorder than a real glass has, and the composition may really crystallise or unmix.", "cell": "Number 6 of 6. One cell's values scatter about the glass's.", "atoms_in_the_cell": {"Al": 22, "O": 65, "Si": 16}, "structure": {"method": "A learned potential's quench, last relaxed in r²SCAN+rVV10 by our DFT code.", "cubic_cell_side_angstrom": 11.014, "positions_angstrom": {"Al": [[10.16, 4.48, 6.94], [10.53, 9.57, 8.32], [6.47, 0.57, 8.14], [4.79, 6.93, 0.87], [9.08, 7.48, 5.76], [5.75, 5.76, 3.72], [10.35, 6.82, 8.42], [8.22, 1.47, 3.74], [9.62, 1.57, 8.72], [8.91, 10.75, 6.31], [10.71, 4.98, 1.92], [0.61, 7.02, 3.93], [4.96, 10.4, 0.61], [4.72, 1.85, 6.62], [9.08, 5.11, 4.04], [4.88, 8.23, 9.67], [6.04, 6.11, 8.84], [8.1, 2.71, 6.35], [7.71, 6.67, 2.23], [7.61, 8.6, 7.76], [3.28, 6.16, 5.45], [5.85, 8.15, 5.38]], "O": [[1.79, 5.76, 4.44], [8.74, 4.13, 5.51], [3.26, 6.57, 1.56], [7.94, 1.02, 9.19], [9.11, 5.6, 2.22], [7.53, 5.38, 9.19], [0.5, 8.22, 7.62], [6.36, 7.92, 8.77], [8.76, 1.29, 5.46], [5.22, 4.19, 3.93], [4.79, 6.82, 4.74], [2.21, 0.65, 3.17], [1.39, 3.3, 9.68], [0.26, 9.93, 9.81], [9.47, 9.18, 5.94], [8.34, 10.81, 3.29], [1.12, 8.35, 4.91], [4.23, 2.14, 2.71], [0.8, 10.38, 1.41], [3.79, 1.53, 5.23], [6.36, 3.34, 1.72], [2.99, 5.1, 8.66], [7.42, 10.31, 7.31], [10.16, 8.49, 0.7], [9.91, 6.14, 10.03], [8.33, 4.18, 0.25], [6.56, 1.98, 6.96], [1.68, 8.23, 0.26], [10.43, 1.74, 10.2], [9.31, 2.99, 7.69], [8.76, 2.81, 2.68], [2.73, 7.26, 6.65], [4.74, 0.3, 7.56], [0.71, 6.51, 2.1], [0.49, 3.9, 6.01], [7.35, 7.67, 6.25], [5.92, 0.1, 10.18], [1.59, 1.76, 0.79], [3.35, 4.56, 6.05], [3.82, 9.27, 8.89], [6.36, 9.07, 4.02], [2.41, 9.88, 6.76], [1.54, 5.73, 10.69], [3.37, 10.88, 0.89], [9.56, 6.21, 6.96], [10.99, 3.76, 0.82], [7.94, 8.52, 2.1], [9.19, 8.37, 8.58], [2.08, 3.13, 3.92], [10.02, 0.15, 7.69], [6.21, 10.58, 1.8], [5.01, 8.65, 0.36], [5.95, 6.39, 2.04], [0.38, 5.3, 8.26], [4.9, 6.48, 10.17], [9.95, 6.73, 4.42], [7.48, 6.07, 3.95], [10.82, 4.43, 3.6], [7.88, 1.51, 0.67], [4.92, 9.03, 6.47], [5.29, 5.38, 7.52], [8.13, 9.9, 10.83], [6.58, 1.96, 4.01], [4.21, 2.91, 7.85], [7.94, 7.0, 0.31]], "Si": [[8.49, 5.58, 10.43], [3.93, 9.86, 7.39], [3.08, 1.85, 3.83], [0.49, 9.33, 0.24], [1.84, 6.75, 0.87], [2.04, 0.42, 1.57], [1.68, 8.43, 6.43], [7.48, 0.38, 10.64], [5.61, 2.88, 3.1], [1.56, 4.85, 9.31], [8.59, 8.55, 0.55], [0.57, 2.6, 10.9], [7.9, 3.01, 1.3], [7.14, 9.85, 2.88], [3.95, 4.45, 7.54], [1.13, 4.21, 4.6]]}}, "density": {"method": "The volume that VASP's r²SCAN+rVV10 gave after the learned potential's quench.", "known_error": "It was 4% from the measured density (root mean square) in 45 oxide glasses and dense films.", "g_per_cm3": 2.59}, "thermal_conductivity": {"method": "Calculated by the harmonic theory of Allen and Feldman, in r²SCAN+rVV10 without spin, by our plane-wave PAW DFT code. That relaxed the cell's atoms again at its volume, to 0.003 eV/Å, and found its force constants by perturbation theory, at 500 eV and Γ. They were interpolated to 4×4×4 wavevectors, with the long-ranged forces of the Born charges. A mode's diffusivity sums its couplings to the others by the heat flux, and we gave that sum's delta function a Gaussian's standard deviation of 1.5 meV, which is four spacings of the lower half of the modes. The modes have Bose–Einstein statistics, and the structure is frozen at every temperature. Anharmonicity, the long free paths of sound waves, any electrons' heat and a film's interfaces are left out.", "known_error": "It usually reads low, and it failed its check on films. For about 55 bulk oxide glasses at room temperature, it gave a median 0.8 of the measured value, and 0.65 to 1.1 for eight in ten. About a quarter of those were measured as diffusivities, which we multiplied by our own heat capacities. For 19 oxide and nitride films the median was 0.8 too, but that range was 0.5 to 1.6, and it predicted the changes between one laboratory's films no better than assuming none. In–Zn and In–Ga–Zn oxides read 0.45 to 0.75, and no oxide of Hf or Zr could be checked. Other temperatures are nearly unchecked, and the cold values can be much lower still, as Si₃N₄'s was at 100 K.", "at_300_k_w_per_m_k": 1.05, "along_x_y_and_z_at_300_k_w_per_m_k": [1.03, 1.07, 1.05], "by_temperature_w_per_m_k": {"100 K": 0.459, "150 K": 0.68, "200 K": 0.843, "250 K": 0.963, "300 K": 1.05, "400 K": 1.17, "500 K": 1.24, "600 K": 1.29}}, "dielectric_response": {"method": "Perturbation theory in r²SCAN+rVV10 by our DFT code, on a shifted 2×2×2 mesh, with the ions' part from the harmonic modes at Γ. One soft mode can dominate that part in a cell.", "known_error": "These weren't themselves checked against measurements. In 356 oxide cells both constants were a median 2% above those of a method in VASP, whose static constant erred by about 25% against measured oxides. That one was 1.6 to 1.8 times too high for five of nine films with much La or Zr, and only 0.4 to 0.6 of the four highest measured constants, those of Nb₂O₅, SrTa₂O₆, LaLuO₃ and a bismuth borate.", "electronic_dielectric_constant": 2.42, "static_dielectric_constant": 5.66, "mean_born_charges_e": {"Al": 2.66, "O": -1.69, "Si": 3.22}}, "run_times": ["r²SCAN+rVV10 relaxation, perturbation theory with a field and Allen–Feldman sums in our DFT code (103 atoms): 469 s on 16 vCPUs (AMD EPYC)."]}